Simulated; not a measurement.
{"formula": "BaIn(BF4)F2", "space_group": "P1", "property": "band gap under pressure", "method": {"name": "r²SCAN, from cells of slightly less and more volume with the shape and atoms relaxed, at 0 K", "program": "dft", "known_error": "In our tests of r²SCAN on nine mostly stiff crystals without moments, the gap's dE/d ln V was on average 1.0 eV from the measured one and its dE/dP 7 meV per GPa, though a soft crystal's error per GPa can be many times that."}, "notes": ["The remaining notes are on the crystal's structure and ground state.", "The gap of a halide in r²SCAN is typically 25 to 35% too narrow, by our tests."], "caution": "Some of these results are doubtful; see the notes after them.", "structure": {"cell": {"a": 4.511, "b": 4.8, "c": 7.401, "alpha": 70.74, "beta": 73.52, "gamma": 90.17}, "sites": [["Ba", "1a", 0, 0, 0], ["In", "1a", 0.63, 0.7345, 0.6176], ["B", "1a", 0.2752, 0.3627, 0.2911], ["F", "1a", 0.1318, 0.5813, 0.8339], ["F", "1a", 0.2669, 0.202, 0.4864], ["F", "1a", 0.3943, 0.6591, 0.2364], ["F", "1a", 0.4608, 0.2396, 0.1544], ["F", "1a", 0.589, 1.0221, 0.8134], ["F", "1a", 0.9752, 0.361, 0.2693]], "relaxed_in": "r²SCAN", "starting_structure": "a calculated one from the Alexandria database"}, "values": {"gap_slope_with_pressure_meV_per_GPa": null, "gap_slope_with_log_volume_eV": 0.96, "least_direct_gap_slope_with_log_volume_eV": -1.07, "hydrostatic_bulk_modulus_GPa": null}, "ground_state": {"method": "r²SCAN", "program": "dft", "energy_above_hull_meV_per_atom": 52, "band_gap_eV": 3.95, "magnetic_order": "none"}, "notes_on_the_results": {"notes": ["With 2% less and more volume (steps of 0.02 in ln V), and the shape and atoms relaxed, the pressure changes by +0.47 and −0.38 GPa, which is a bulk modulus of 21.2 GPa. Each 1% of volume changes a by 0.09%, b by 0.05% and c by 0.70%, and the angles too. Since layers, chains and molecules are too easily squeezed without dispersion forces, that modulus can't be trusted, and nor can a slope per GPa, so neither counts as a result.", "The r²SCAN gap changes by −20 meV when squeezed and by +19 meV when stretched, so dE/d ln V is 0.96 eV and dE/dP is −45.4 meV per GPa.", "The least direct gap changes by +21 meV when squeezed and by −22 meV when stretched, so its dE/d ln V is −1.07 eV and its dE/dP is 50.5 meV per GPa.", "A slope of under 1 eV in the volume is within the method's error, so even its sign is unsure.", "The remaining notes are on the crystal's structure and ground state.", "The crystal's relaxation moved far from the starting structure."]}, "run_times": {"this_property": ["r²SCAN relaxation in a fixed cell, 11 runs (9 atoms, 280 k-points): from 12 s (1 step) to 32 s (5 steps) on 16 vCPUs (AMD EPYC), summing to 4.4 min.", "r²SCAN single point with band energies, 3 runs (9 atoms, 72 k-points, bands at 106 k-points): 20 to 22 s each on 4 vCPUs (AMD EPYC), summing to 63 s.", "Together these used 75 vCPU-minutes."]}}